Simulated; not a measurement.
{"formula": "NaPmSe2", "space_group": "R-3m", "property": "refractive index and optical absorption", "method": {"name": "r²SCAN+rVV10 by independent particles, moved to HSE06's gap, without excitons, local fields, phonons or spin–orbit coupling", "program": "our DFT code", "known_error": "We have no test with 4f electrons held in the core, and in our tests on 54 other crystals with direct gaps over 1.2 eV, it missed the refractive index measured below the gap by 3% on average."}, "notes": ["The 4f electrons of Pm are held in the core, so every transition from or to them is missing, and the real crystal can absorb light below these onsets.", "The onsets share the error of HSE06's gap. In our tests on six semiconductors with 4f electrons in the core, HSE06's gap was narrower than the measured one, mostly an edge of absorption, by 0.35 eV on average and by up to 0.6.", "Coordinates of k are in the reciprocal axes of the conventional cell.", "The remaining notes are on the crystal's structure and ground state.", "Pm is calculated as trivalent, with its 4f electrons held in the core, so their moment and levels are left out. Its PAW file is pslibrary's, regenerated with an added f projector that was set by agreement with VASP.", "The gap in r²SCAN+rVV10 is usually too narrow, but the 4f levels that are left out, above all Pr's and Tb's, can really lie inside a wide gap, and make the real one narrower still."], "caution": "Some of these results are doubtful; see the notes after them.", "structure": {"cell": {"a": 4.218, "c": 20.627}, "sites": [["Na", "3a", 0, 0, 0], ["Pm", "3b", 0, 0, 0.5], ["Se", "6c", 0, 0, 0.2463]], "relaxed_in": "r²SCAN+rVV10", "starting_structure": "a calculated one from the Alexandria database"}, "values": {"refractive_index_at_long_wavelengths": 2.39, "electronic_permittivity": 5.7, "refractive_index_at_589_nm": 2.56, "refractive_index_at_589_nm_by_polarisation": {"across c": 2.62, "along c": 2.44}, "birefringence_at_long_wavelengths": 0.137, "birefringence_at_589_nm": 0.185, "abbe_number": null, "onset_of_direct_absorption_at_1_per_μm_eV": 3.39, "onset_above_band_gap_eV": 0.86, "onset_of_direct_absorption_at_10_per_μm_eV": 3.41, "direct_absorption_at_589_nm_per_μm": 0, "efficiency_of_an_ideal_solar_cell_0.5_μm_thick_by_direct_absorption_percent": 1.3}, "ground_state": {"method": "r²SCAN+rVV10", "program": "our DFT code", "energy_above_hull_meV_per_atom": 0, "magnetic_order_without_4f_moments": "none"}, "notes_on_the_results": {"notes": ["Every transition is moved up by 0.52 eV, which makes the least direct gap 3.39 eV, as in HSE06. The band gap in HSE06 is 2.53 eV, and without phonons nothing is absorbed between the two.", "The transition across r²SCAN+rVV10's least direct gap, at the zone-boundary point k = (0, 0.5, 1), is allowed: its Kane energy 2|p|²/m is 4.10 eV, as a mean over polarisations (4.3 across c and 3.6 along c). That is summed over the 2 transitions within about 0.03 eV of the lowest.", "Up to 10 eV, the mean ε₂, smoothed by 0.1 eV, has peaks of 11 at 3.9 eV, 10 at 6.4 eV and 9.6 at 7.0 eV.", "The mean index rises by 0.1587 from 656 to 486 nm, for an Abbe number of 9.8, which doesn't count, since with phonons the crystal would absorb some of that light across its indirect gap.", "Sunlight (AM1.5G) offers 5.8 mA/cm² above the band gap of 2.53 eV, of which a film 500 nm thick on a mirror, with no reflection at its front, absorbs 0.6 by direct transitions. With only the radiative loss of a perfect absorber with that gap, a film's efficiency would be 1.3%. With so indirect a gap a real film also absorbs with a phonon's help, as silicon does, and could be far more efficient."]}, "run_times": {"this_property": ["Our DFT code, HSE06 single point with band energies (4 atoms, 108 k-points, bands at 1 k-point): 15 s on 16 vCPUs (Intel Xeon).", "Our DFT code, r²SCAN+rVV10 single point with independent-particle optics (4 atoms, 196 k-points, 51 bands, k·p interpolation between the k-points): 14 s on 4 vCPUs (AMD EPYC).", "Our DFT code, r²SCAN+rVV10 single point with independent-particle optics (4 atoms, 196 k-points, 1 k-point for the optics, 15 empty bands): 7 s on 4 vCPUs (AMD EPYC).", "Together these used 5.4 vCPU-minutes."]}}